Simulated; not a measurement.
{"formula": "NiCuGa4", "space_group": "I4/mcm", "property": "relaxed structure and formation energy", "method": {"name": "r²SCAN", "program": "dft", "known_error": "On alloys and other crystals with few anions or none in our tests, it missed measured formation enthalpies by 0.05 eV per atom and volumes by 1.5% on average. Its competing phases and elements may have used any of our builds. Put on one zero, their energies agreed within 0.13 meV per atom in nine of ten, but about one magnetic run in fifty ended in another state."}, "notes": ["A learned potential took the relaxation's first steps, and DFT finished it. No distortion of lower symmetry was looked for, except any that an order of spins or orbitals brings, so the crystal may be unstable against one.", "The hull is built from a list of measured and predicted phases of these elements, in the same method. Most of those were relaxed by a learned potential and then loosely by DFT, which in a few left the potential's cell as it was.", "In our tests the cohesive energies of 22 transition metals missed by 0.4 eV per atom on average, and a compound carries its elements' errors in proportion.", "The states at the Fermi level are averaged over about 0.1 eV.", "The formation energy is relative to ferromagnetic fcc Ni, fcc Cu and α-Ga.", "Our list of phases has no other structure of this formula, so none was compared."], "values": {"formation_energy_eV_per_atom": -0.161, "energy_above_hull_meV_per_atom": 72, "cohesive_energy_eV_per_atom": 3.48, "band_gap_eV": 0.0, "states_at_fermi_level_per_eV_per_atom": 0.43, "unenhanced_sommerfeld_coefficient_mJ_per_K2_per_mol_of_atoms": 1.02, "density_g_per_cm3": 7.62, "volume_Å3_per_atom": 14.58, "magnetic_order": "none", "dimensions_of_bonding": 3, "is_polar": false, "nearest_neighbours_Å": {"Ni–Cu": 2.47, "Ni–Ga": 2.5}, "neighbours": {"Ni": "2 Cu at 2.47 Å and 8 Ga at 2.50 Å", "Cu": "2 Ni at 2.47 Å and 8 Ga at 2.61 Å", "Ga": "2 Ni at 2.50 Å, 2 Cu at 2.61 Å and 9 Ga at 2.69 to 3.16 Å"}, "lowest_mixture_of_other_formulas": [{"formula": "Ni3Ga7", "space_group": "R-3m", "share_of_atoms": 0.556, "formation_energy_eV_per_atom": -0.337, "structure_is_from": "our own calculations"}, {"formula": "CuGa2", "space_group": "Fm-3m", "share_of_atoms": 0.333, "formation_energy_eV_per_atom": -0.099, "structure_is_by_analogy": true}, {"formula": "CuGa", "space_group": "C2/m", "share_of_atoms": 0.111, "formation_energy_eV_per_atom": -0.116, "structure_is_from": "our own calculations"}], "energy_above_that_mixture_meV_per_atom": 72}, "structure": {"cell": {"a": 5.951, "c": 9.878}, "sites": [["Ni", "4a", 0, 0, 0.25], ["Cu", "4c", 0, 0, 0], ["Ga", "16l", 0.1596, 0.6596, 0.136]], "relaxed_in": "r²SCAN", "before_relaxation": {"source": "a calculated one from the Alexandria database", "space_group": "I4/mcm", "cell": {"a": 6.032, "c": 10.038}, "sites": [["Ni", "4a", 0, 0, 0.25], ["Cu", "4c", 0, 0, 0], ["Ga", "16l", 0.1597, 0.6597, 0.1345]]}}, "notes_on_the_results": {"notes": ["The CuGa₂ in the mixture lies 21 meV per atom below a measured form, which is in space group P4/mmm (COD 1524302).", "The relaxed crystal is itself among the listed phases, one from Alexandria.", "No lower state came from starting with parallel or opposed spins."]}, "run_times": {"relaxation_and_ground_state": ["The learned potential PET-OMat, first guess at the structure, which DFT may not use (12 atoms): 10 s on 4 vCPUs (AMD EPYC).", "r²SCAN single point, 9 runs: from 9 s (12 atoms, 6×6×6 k-mesh, light settings) to 23 s (24 atoms, 100 k-points, spin-polarised, light settings) on 4 vCPUs, summing to 2.4 min.", "r²SCAN single point, 3 runs (24 atoms, spin-polarised, light settings): from 10 s (108 k-points) to 20 s (100 k-points) on 16 vCPUs, summing to 43 s.", "r²SCAN relaxation (12 atoms, 245 k-points, 8 steps): 26 s on 4 vCPUs (Intel Xeon 6975P-C).", "r²SCAN relaxation (12 atoms, 600 k-points, 6 steps): 4 s on one H100 GPU.", "r²SCAN single point with band energies (12 atoms, 245 k-points, bands at 114 k-points): 14 s on 4 vCPUs (AMD EPYC 9R45).", "Together these used 24 vCPU-minutes and 4 s of an H100."]}}